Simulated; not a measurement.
{"formula": "YAsTe", "space_group": "Pnma", "property": "effective masses", "method": {"name": "r²SCAN+rVV10 without spin–orbit coupling or phonons, as the bare bands' conductivity masses, averaged over each edge's carriers at 300 K", "program": "The DFT code and BoltzTraP2 26.3.1", "known_error": "In our tests against HSE06 with spin–orbit coupling, r²SCAN's mean masses were 8% off for the electrons of 12 semiconductors and 13% off for the holes of nine, which were mostly too light."}, "notes": ["A carrier's mass is the harmonic mean over directions.", "The distance to the next band is the least at one k-point, among the states within 0.1 eV of the edge.", "Spin–orbit coupling on its heavy atoms can change the masses markedly.", "Coordinates of k are in the reciprocal axes of the conventional cell."], "caution": "The crystal's structure or ground state is in some doubt; see the notes after the results.", "structure": {"cell": {"a": 7.527, "b": 4.043, "c": 9.901}, "sites": [["Y", "4c", 0.2308, 0.25, 0.1587], ["As", "4c", 0.096, 0.25, 0.4607], ["Te", "4c", 0.085, 0.25, 0.8516]], "relaxed_in": "r²SCAN+rVV10", "starting_structure": "a calculated one, made by putting other elements into a structure from the Materials Project or the Crystallography Open Database and relaxing it with the learned potential PET-OMat"}, "values": {"electron_mass_mₑ": 0.21, "electron_masses_by_direction_mₑ": {"along b": 0.19, "along c": 0.2, "along a": 0.25}, "electron_density_of_states_mass_mₑ": 0.33, "effective_density_of_conduction_states_at_300_K_per_cm3": 4.9e+18, "conduction_bottom_at": "zone-boundary point k = (0.5, 0, 0.5)", "distance_to_the_next_conduction_band_eV": 0.0, "hole_mass_mₑ": 0.37, "hole_masses_by_direction_mₑ": {"along a": 0.23, "along b": 0.35, "along c": 0.92}, "hole_density_of_states_mass_mₑ": 1.4, "effective_density_of_valence_states_at_300_K_per_cm3": 4.3e+19, "valence_top_at": "near k = (0.3, 0, 0.05)", "distance_to_the_next_valence_band_eV": 0.0}, "ground_state": {"method": "r²SCAN+rVV10", "program": "dft", "energy_above_hull_meV_per_atom": 0, "magnetic_order": "none"}, "notes_on_the_results": {"notes": ["Two bands meet at the conduction bottom.", "The remaining notes are on the crystal's structure and ground state.", "In r²SCAN+rVV10, a gap as narrow as this crystal's is often half the real one, or less."]}, "run_times": {"this_property": ["r²SCAN+rVV10 single point with band energies, 6 runs (12 atoms, 72 k-points): from 11 s (bands at 40 k-points) to 23 s (bands at 320 k-points) on 16 vCPUs (AMD EPYC), summing to 1.7 min.", "r²SCAN+rVV10 single point with band energies (12 atoms, 72 k-points, bands at 1 k-point): 13 s on 4 vCPUs (AMD EPYC).", "BoltzTraP2, band interpolation and Boltzmann transport (12 atoms, 4 bands, 644 irreducible k-points): 13 s on 4 vCPUs (Intel Xeon).", "Together these used 29 vCPU-minutes."]}}